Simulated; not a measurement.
{"formula": "BeCN2", "space_group": "Cm", "property": "infrared spectrum", "method": {"name": "r²SCAN+rVV10, from the harmonic vibrations at Γ and the Born charges, with the response to a field in r²SCAN", "program": "dft", "known_error": "In our tests of r²SCAN on 200 measured infrared and Raman lines of 41 crystals, half of the frequencies were within 1.6% and nine in ten within 7%, soft ones worst, but no intensity was compared with a measurement."}, "notes": ["By symmetry, the optical modes are 6A′ + 3A″, seen in both Raman and infrared spectra.", "Only a few kinds of bond are examined in naming a mode's motion, so it may also stretch others.", "The lines are at their harmonic, transverse frequencies. Stability away from Γ wasn't calculated. Intensities are areas, averaged over directions and for a mole of the formula as it's written. A relative one has the largest as 100. Brackets give the direction of the field that is absorbed. Only the main shares of the kinetic energy are given.", "The remaining notes are on the crystal's structure and ground state.", "The gap in r²SCAN+rVV10 is typically 20 to 30% too narrow, by our tests."], "caution": "The crystal's structure or ground state is in some doubt; see the notes after the results.", "values": {"infrared_active_lines": 9, "strongest_line_cm-1": 948, "its_intensity_km_per_mol": 1662, "total_intensity_km_per_mol": 4794, "highest_polar_longitudinal_frequency_cm-1": 1748, "lines": [{"frequency_cm-1": 274, "symmetry": "A′ (⊥ b)", "relative_intensity": 0, "raman_active": true, "kinetic_energy": "N 86%"}, {"frequency_cm-1": 414, "symmetry": "A′ (⊥ b)", "relative_intensity": 9, "raman_active": true, "kinetic_energy": "Be 72%, N 24%"}, {"frequency_cm-1": 526, "symmetry": "A″ (∥ b)", "relative_intensity": 0, "raman_active": true, "kinetic_energy": "N 59%, Be 24%, C 17%"}, {"frequency_cm-1": 797, "symmetry": "A′ (⊥ b)", "relative_intensity": 3, "raman_active": true, "kinetic_energy": "C 67%, N 33%"}, {"frequency_cm-1": 948, "symmetry": "A″ (∥ b)", "relative_intensity": 100, "raman_active": true, "kinetic_energy": "C 57%, N 41%", "motion": "stretches C–N"}, {"frequency_cm-1": 1102, "symmetry": "A′ (⊥ b)", "relative_intensity": 54, "raman_active": true, "kinetic_energy": "Be 72%, N 26%"}, {"frequency_cm-1": 1180, "symmetry": "A′ (⊥ b)", "relative_intensity": 2, "raman_active": true, "kinetic_energy": "N 81%"}, {"frequency_cm-1": 1238, "symmetry": "A″ (∥ b)", "relative_intensity": 50, "raman_active": true, "kinetic_energy": "Be 56%, N 42%"}, {"frequency_cm-1": 1620, "symmetry": "A′ (⊥ b)", "relative_intensity": 69, "raman_active": true, "kinetic_energy": "C 64%, N 36%", "motion": "stretches C–N"}]}, "structure": {"cell": {"a": 6.622, "b": 2.461, "c": 4.56, "beta": 107.24}, "sites": [["Be", "2a", 0, 0, 0], ["C", "2a", 0.4977, 0, 0.4811], ["N", "2a", 0.0003, 0, 0.6427], ["N", "2a", 0.494, 0, 0.1969]], "relaxed_in": "r²SCAN+rVV10", "starting_structure": "a calculated one from the Alexandria database"}, "ground_state": {"method": "r²SCAN+rVV10", "program": "dft", "energy_above_hull_meV_per_atom": 117, "magnetic_order": "none"}, "notes_on_the_results": {"notes": ["The Born charges, as means over directions and each element's atoms, are 1.75 for Be, 2.17 for C and −1.96 for N. A line's dipole needn't follow from the mean Born charges, since their principal values run from 1.09 to 2.57 for Be, from 0.34 to 3.77 for C and from −3.42 to −0.61 for N.", "The remaining notes are on the crystal's structure and ground state.", "The crystal lies 117 meV per atom above another structure of this formula, one from our own calculations in space group Cmc2_1."]}, "run_times": {"this_property": ["r²SCAN+rVV10 finite-difference Γ-point phonons with their ground state (4 atoms, 240 k-points): 7 s on 16 vCPUs (AMD EPYC).", "r²SCAN DFPT permittivity and Born charges with their ground state (4 atoms, 240 k-points, further k-points of its own for the field's response): 14 s on 4 vCPUs (Intel Xeon).", "Together these used 2.8 vCPU-minutes."]}}